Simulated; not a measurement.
{"formula": "Y2CoAlO6", "space_group": "P2_1/c", "property": "refractive index and optical absorption", "method": {"name": "r²SCAN+U by independent particles, moved to HSE06's gap, without excitons, local fields, phonons or spin–orbit coupling", "program": "dft"}, "notes": ["The onsets share the error of HSE06's gap. In our tests on eight compounds of Cr, Fe, Co or Ni without moments, HSE06's gap was always wider than the measured one, by 0.5 to 2.3 eV, about as much as it lay above plain r²SCAN's.", "Coordinates of k are in the reciprocal axes of the conventional cell.", "The remaining notes are on the crystal's structure and ground state.", "In a compound of low-spin Fe, Co or Ni without moments, the gap in r²SCAN+U can be too wide as well as too narrow."], "caution": "Some of these results are doubtful; see the notes after them.", "values": {"refractive_index_at_long_wavelengths": 2.07, "electronic_permittivity": 4.3, "refractive_index_at_589_nm": 2.12, "refractive_index_at_589_nm_by_polarisation": {"nearly perpendicular to the ab plane": 2.1, "at 9° from a": 2.13, "along b": 2.13}, "birefringence_at_long_wavelengths": 0.027, "birefringence_at_589_nm": 0.03, "abbe_number": 30, "onset_of_direct_absorption_at_1_per_μm_eV": 4.4, "onset_above_band_gap_eV": 0.17, "onset_of_direct_absorption_at_10_per_μm_eV": 4.69, "direct_absorption_at_589_nm_per_μm": 0, "efficiency_of_an_ideal_solar_cell_0.5_μm_thick_by_direct_absorption_percent": 0.0}, "structure": {"cell": {"a": 5.173, "b": 5.351, "c": 8.988, "beta": 124.89}, "sites": [["Y", "4e", 0.236, 0.059, 0.7498], ["Co", "2a", 0, 0, 0], ["Al", "2d", 0.5, 0, 0.5], ["O", "4e", 0.1582, 0.2026, 0.4543], ["O", "4e", 0.253, 0.7064, 0.4536], ["O", "4e", 0.3404, 0.0229, 0.2521]], "relaxed_in": "r²SCAN+U (U = 2.3 eV on Co)", "starting_structure": "a calculated one from the Alexandria database"}, "ground_state": {"method": "r²SCAN+U", "program": "dft", "energy_above_hull_meV_per_atom": 8, "magnetic_order": "none"}, "notes_on_the_results": {"notes": ["The shift to HSE06's gap, of 1.35 eV, is probably set by d or f levels. It would then be false for the other transitions, and this spectrum far from the real one.", "Every transition is moved up by 1.35 eV, which makes the least direct gap 4.22 eV, as in HSE06. That is also its band gap.", "The transition across r²SCAN+U's least direct gap, at the zone-boundary point k = (0.5, 0.5, −0.5), is forbidden or nearly so: its Kane energy 2|p|²/m is under 0.01 eV. The first transition at that point whose mean Kane energy is 1 eV or more lies 1.12 eV higher.", "Some polarisation reaches 1 per μm at 4.36 eV, and at 4.46 eV all of them do, a spread of 0.10 eV. The first polarisation lies along b and the last at 52° from a, 90° apart.", "If this gap lies between the filled and the empty d levels of Co, HSE06 may overstate it, since in pyrite it sets such levels over 1 eV farther apart than GW does (Zhang and Jiang, 2021, Front. Chem. 9, 747972). The onsets would then be too high, and the index too low."], "on_the_method": {"known_error": "In our test on pyrite, in which so large a shift was set by d levels, this method put the edge of absorption over 1 eV too high."}}, "run_times": {"this_property": ["HSE06 single point with band energies (20 atoms, 54 k-points, bands at 6 k-points): 26 s on 16 vCPUs (AMD EPYC).", "r²SCAN+U single point with independent-particle optics (20 atoms, 200 k-points, 100-point k-mesh for the optics, 158 bands, k·p interpolation between the k-points): 38 s on 16 vCPUs (AMD EPYC).", "r²SCAN+U single point with independent-particle optics (20 atoms, 200 k-points, 1 k-point for the optics, 59 empty bands): 24 s on 16 vCPUs (AMD EPYC).", "Together these used 23 vCPU-minutes."]}}